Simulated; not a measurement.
{"formula": "SnS", "space_group": "Pnma", "property": "point defect", "of": {"defect": "Sb on Sn's site"}, "method": {"name": "r²SCAN+rVV10 supercell at one k-point, searched from several starting structures in PBEsol, corrected for its size, and set against HSE06's band edges", "program": "VASP 6.6.1, with our DFT code for the band edges and the permittivity, and pydefect 0.10.1 for the correction", "known_error": "Twenty donors' levels were 0.15 eV from measured ones on average, but the seven deeper than 0.1 eV were 0.4 off and the worst 1.4; formation energies were 0.5 eV off for Schottky and Frenkel pairs, nearly all in halides, and a like calculation of neutral oxygen vacancies was 0.8 eV off."}, "notes": ["Charges from +1 to −3 were calculated, in a supercell of 48 atoms whose images lie 9.7 Å apart. There, at one mean-value k-point, away from Γ, VASP relaxed 18 defect structures with PBEsol, and then, with r²SCAN+rVV10, the best at each charge that the defect held. A relaxation stops, often at its first step in the second functional, once it is predicted to gain under 4 meV more in the first or 8 meV in the second, and that gain is counted. One that runs out of steps may have up to 50 meV left. The size correction (after Kumagai and Oba) uses a static permittivity of 23 to 33 by axis.", "A DX centre isn't ruled out, since the search has missed that deep state of charge −1 in other such donors. Only the nearest neighbours are listed, so longer bonds may be left out."], "caution": "Some of these results are doubtful; see the notes after them.", "structure": {"cell": {"a": 11.176, "b": 3.956, "c": 4.444}, "sites": [["Sn", "4c", 0.1186, 0.25, 0.1289], ["S", "4c", 0.3501, 0.25, 0.0154]], "relaxed_in": "r²SCAN+rVV10", "starting_structure": "a measured one from the Crystallography Open Database"}, "values": {"host_band_gap_eV": 1.18, "stable_charges": [1, 0], "further_charges_may_be_stable": true, "transition_levels": [{"charges": "+1/0", "above_valence_band_eV": 1.17, "below_conduction_band_eV": 0.0, "kind": "shallow donor"}], "formation_energy_with_fermi_level_at_valence_band_top_eV": {"+1": -0.23, "0": 0.94, "-1": 2.15}, "formation_energy_with_fermi_level_in_mid_gap_eV": 0.36, "growth_for_these_energies": {"favours_the_defect": "most", "chemical_potentials_from_elements_at_0_K_eV": {"Sb": 0.0, "Sn": -0.52}, "in_equilibrium_with": ["elemental Sb", "solid Sn₂S₃ from the Materials Project"]}}, "ground_state": {"method": "r²SCAN+rVV10", "program": "our DFT code", "energy_above_hull_meV_per_atom": 0, "magnetic_order": "none"}, "notes_on_the_results": {"notes": ["Aligned by the mean electrostatic potential, HSE06's valence-band top lies 0.15 eV below r²SCAN+rVV10's, and its conduction-band bottom 0.05 eV above r²SCAN+rVV10's, whose gap is 0.98 eV with the supercell's settings. These values leave out spin–orbit coupling, which narrows the ground state's gap by 0.02 eV. Unless it is said below, a deep level stays put while those edges move, so its depth changes by that edge's shift.", "The level (+1/0) is shallow: no deeper state of its electron was found by a search that began in PBEsol, and a hydrogen-like model with a calculated band mass of 0.25 free-electron masses binds it by under 0.01 eV. No negative state was found to be stable in the gap (though the crossing (+1/−1) lies only 0.02 eV inside the conduction band).", "At a charge of +1, it has 3 S at 2.50 to 2.54 Å, where Sn had 3 S at 2.64 Å.", "At a charge of −1 it or the atoms near it can rearrange, but the best such structure that was found misses being stable by 0.04 eV where it comes nearest: it has 2 S at 2.57 to 2.60 Å, where Sn had 3 S at 2.64 Å.", "With the Fermi level at the valence-band top, the formation energy is 3.52 eV at a charge of −2 and 4.75 eV at −3. By these runs those charges are never stable, and in a larger cell the defect may not keep them.", "With the Fermi level less than 0.23 eV above the valence-band top its energy is below zero, so it would form until it had pushed the Fermi level back.", "The remaining notes are on the crystal's structure and ground state.", "At its size, the gap in r²SCAN+rVV10 is typically 20 to 40% too narrow, by our tests, and can be under half the real one."]}, "run_times": {"this_property": ["Our DFT code, r²SCAN single point, 2 runs (8 atoms): 4 s (50 k-points) and 9 s (210 k-points) on 4 vCPUs (Intel Xeon 6975P-C).", "Our DFT code, r²SCAN single point with band energies, 5 runs (8 atoms): from 5 s (50 k-points, bands at 6 k-points) to 11 s (50 k-points, bands at 35 k-points) on 4 vCPUs, summing to 38 s.", "Our DFT code, HSE06 single point with band energies (8 atoms, 72 k-points, bands at 8 k-points): 2.0 min on 16 vCPUs (AMD EPYC).", "Our DFT code, r²SCAN DFPT Γ-point phonons, permittivity and Born charges with their ground state (8 atoms, 120 k-points, 360-point k-mesh for the density and further k-points of its own for the field's response): 6.5 min on 4 vCPUs (Intel Xeon Platinum 8488C).", "pydefect, finite-size charge corrections, 19 runs: 2 to 4 s each on 4 vCPUs, summing to 51 s.", "Its runs, timed or not, include those on the perfect crystal, and any on an element, but not those behind its hull of competing phases."]}}